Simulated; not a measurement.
{"formula": "InHfTe2", "space_group": "R3m", "property": "plasma frequency and Fermi velocity", "method": {"name": "r²SCAN+rVV10", "program": "The DFT code and BoltzTraP2 26.3.1", "known_error": "In our tests on 28 metals, its plasma frequencies missed the measured ones by 13% in the median and were mostly too high, most of all in the magnets Fe and FeSn, at 1.7 and 2.6 times the measured."}, "notes": ["BoltzTraP2 interpolated the bands from 264 irreducible k-points. The sums over the Fermi surface are at 300 K, without spin–orbit coupling. The plasma frequency is Drude's, unscreened. All electrons are taken to have one mean free path λ, which isn't calculated. Correlations that make electrons heavier are left out."], "structure": {"cell": {"a": 3.913, "c": 26.401}, "sites": [["In", "3a", 0, 0, 0], ["Hf", "3a", 0, 0, 0.1629], ["Te", "3a", 0, 0, 0.5637], ["Te", "3a", 0, 0, 0.7614]], "relaxed_in": "r²SCAN+rVV10", "starting_structure": "a calculated one from the Alexandria database"}, "values": {"plasma_frequency_eV": 3.08, "rms_fermi_velocity_1e5_m_per_s": 4.8, "resistivity_times_mean_free_path_1e-16_ohm_m2": 26.8, "lowest_plasma_frequency_eV": 2.01, "highest_plasma_frequency_eV": 3.49, "resistivity_times_mean_free_path_along_best_axis_1e-16_ohm_m2": 21.1, "resistivity_times_mean_free_path_along_worst_axis_1e-16_ohm_m2": 58.1}, "ground_state": {"method": "r²SCAN+rVV10", "program": "dft", "energy_above_hull_meV_per_atom": 109, "magnetic_order": "none"}, "notes_on_the_results": {"notes": ["The plasma frequency is 3.49 eV in the ab plane and 2.01 along c, with a root mean square of 3.08. On their own k-mesh, these sums have 0.46 states per eV and atom at the Fermi level.", "The resistivity times λ is 21.1 × 10⁻¹⁶ Ω m² in the ab plane and 58.1 along c, with a harmonic mean of 26.8."]}, "run_times": {"this_property": ["r²SCAN+rVV10 single point with band energies, 2 runs (4 atoms, 400 k-points): 26 s (bands at 80 k-points) and 60 s (bands at 264 k-points) on 4 vCPUs (Intel Xeon).", "r²SCAN+rVV10 single point with band energies (4 atoms, 400 k-points, bands at 320 k-points): 14 s on 16 vCPUs (Intel Xeon).", "BoltzTraP2, band interpolation and Boltzmann transport, 2 runs (4 atoms, 5 bands): 4 s (80 irreducible k-points) and 4 s (264 irreducible k-points) on 4 vCPUs (AMD EPYC).", "Together these used 10 vCPU-minutes."]}}